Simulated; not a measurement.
{"formula": "Nb2O5", "space_group": "C2/c", "property": "a dopant's or impurity's charge states, levels and formation energy", "of": {"defect": "Mo on Nb's site"}, "series": ["Guests on Nb's site in Nb2O5 (C2/c)", "Mo on Nb's site in different crystals"], "results": {"r²SCAN": {"method": {"name": "r²SCAN supercell at one k-point, searched from several starting structures in PBEsol, corrected for its size, and set against HSE06's band edges, with the energies of the states that are stable or nearly so from a larger supercell of 168 atoms", "program": "VASP 6.6.1 for the supercells and the alignment of the band edges, and our DFT code for the host's permittivities, gap in HSE06 and competing phases, with our own scripts for the search, the relaxations and the size correction", "known_error": "As it's run here, against 33 measured levels of 4d and 5d metals on a site (21 in Si or Ge), this method was 0.18 eV off on average, or 14% of the gap (35% at worst), and mostly too high, where guessing mid-gap is 26% off. Any that it didn't find in the gap (5) count as at its edge. That passed our mark. The tests of the method as it's run here weren't blind: the calculation, and our rules for which values count, were refined after results on those cases had been seen, though nothing was fitted to them. Formation energies were checked only for 8 interstitial 3d metals in Si, and were 0.43 eV (16%) from measured ones on average, and mostly too low.", "formation_energies": "They are VASP's, all raised by 0.70 eV, which is our DFT code's difference from it on single points at a charge of +1, each with its own elements. That is because VASP's PAW files here are lighter. At a charge of −2 the shifted energy still lies about 0.18 eV above our DFT code's. The codes' difference can change with the guest's valence and bonds, so at another charge most of that shift may not apply."}, "values": {"host_band_gap_in_HSE06_eV": 4.06, "stable_charges": [1, 0, -1, -2], "transition_levels": [{"charges": "+1/0", "above_valence_band_eV": 3.14, "below_conduction_band_eV": 0.92}, {"charges": "0/-1", "above_valence_band_eV": 3.56, "below_conduction_band_eV": 0.5}, {"charges": "-1/-2", "above_valence_band_eV": 3.6, "below_conduction_band_eV": 0.46}], "formation_energy_with_fermi_level_at_valence_band_top_eV": {"+1": -2.51, "0": 0.63, "-1": 4.19, "-2": 7.79}, "formation_energy_with_fermi_level_in_mid_gap_eV": -0.48, "growth_for_these_energies": {"favours_the_defect": "most", "chemical_potentials_from_elements_at_0_K_eV": {"Mo": -1.45, "Nb": -4.0}, "in_equilibrium_with": ["solid MoO₂ from the Materials Project", "solid Nb₁₂MoO₃₃ (structure by analogy)"]}, "unpaired_electrons": {"+1": 0, "0": 1, "-1": 2, "-2": 3}, "capture_of_a_carrier": {"charge_before": 0, "captures": "hole", "zero_phonon_line_eV": 3.14, "relaxation_energy_eV": 0.77, "mean_phonon_energy_meV": 82, "huang_rhys_factor": 9.3, "classical_barrier_to_nonradiative_capture_eV": 1.83, "emission_peak_if_radiative_eV": 2.37, "emission_width_at_300_K_eV": 0.62}, "further_charges_may_be_stable": true}, "bader_charges": {"method": "Bader's partition of r²SCAN's density in our DFT code, on VASP's structures and spins, in units of e. They are usually much smaller than formal charges.", "by_the_cell's_charge": {"+1": {"guest": 2.89, "atom_that_it_replaces": 2.88, "nearest_neighbours": [{"element": "O", "count": 5, "mean_charge": -1.06, "in_the_perfect_crystal": -1.15}]}, "0": {"guest": 2.68, "atom_that_it_replaces": 2.88, "nearest_neighbours": [{"element": "O", "count": 5, "mean_charge": -1.1, "in_the_perfect_crystal": -1.15}]}, "−1": {"guest": 2.5, "atom_that_it_replaces": 2.88, "nearest_neighbours": [{"element": "O", "count": 6, "mean_charge": -1.14, "in_the_perfect_crystal": -1.17}]}, "−2": {"guest": 2.25, "atom_that_it_replaces": 2.88, "nearest_neighbours": [{"element": "O", "count": 6, "mean_charge": -1.15, "in_the_perfect_crystal": -1.17}]}}}, "second_code": {"method": "Our DFT code repeated the stable states in r²SCAN as single points on VASP's structures and spins, with its own PAW files and its own energies of the elements. It then searched each for a lower electronic state, with the spin free and the atoms held. The structures, the band edges, any change in a larger supercell and any hydrogen-like estimate are taken from the first calculation, so those aren't checked.", "levels_above_valence_band": {"(+1/0)": {"VASP_eV": 3.14, "dft_eV": 3.1, "difference_as_percent_of_the_gap": -1.0}, "(0/−1)": {"VASP_eV": 3.56, "dft_eV": 3.53, "difference_as_percent_of_the_gap": -0.6}, "(−1/−2)": {"VASP_eV": 3.6, "dft_eV": 3.49, "difference_as_percent_of_the_gap": -2.7}}, "formation_energy_from_the_elements_in_mid_gap": {"dft_eV": 2.07, "difference_as_percent": 51.7}, "search_by_charge": {"+1": "It found no state more than 0.05 eV lower.", "0": "It found no state more than 0.05 eV lower.", "−1": "It found no state more than 0.05 eV lower.", "−2": "It found no state more than 0.05 eV lower."}}, "g0w0": {"method": "Our DFT code ran G₀W₀ from r²SCAN, without spin–orbit coupling, on the host's own cell, with a k-mesh of 3×3×3, and on the defect's closed shells, with the supercell's 70 sites and one k-point. A closed shell's quasiparticle gives the level with the atoms held, and our own code corrects that for the cell's size, taking its charge as a point. VASP's energy of the relaxation that follows is added where an electron leaves, and subtracted where one arrives. A level that takes several electrons at once is the mean of its steps. These levels weren't converged in the cell's size or checked against measurements, and a d or f level can depend strongly on the functional from which G₀W₀ starts.", "host's_gap_eV": 4.08, "levels": {"(+1/0)": {"r²SCAN's_level_as_percent_of_HSE06's_gap": 77, "G₀W₀'s_level_above_its_valence_band_eV": 3.1, "as_percent_of_its_gap": 76, "steps": [{"from_charge": 1, "to_charge": 0, "G₀W₀'s_level_with_the_atoms_held_eV": 3.66, "r²SCAN's_relaxation_energy_eV": 0.56}]}}}}, "HSE06": {"method": {"name": "HSE06 supercell at one k-point, with the atoms relaxed from where r²SCAN left them after a search in PBEsol, and corrected for its size, with r²SCAN's changes of energy in a larger supercell of 168 atoms", "program": "Our DFT code, after the semilocal runs in VASP 6.6.1, with our own scripts for the search, the relaxations and the size correction", "known_error": "As it's run here, against 33 measured levels of 4d and 5d metals on a site (21 in Si or Ge), this method was 0.12 eV off on average, or 10% of the gap (32% at worst), and mostly too high, where guessing mid-gap is 26% off. Any that it didn't find in the gap (6) count as at its edge. That passed our mark. The tests of the method as it's run here weren't blind: the calculation, and our rules for which values count, were refined after results on those cases had been seen, though nothing was fitted to them."}, "values": {"host_band_gap_eV": 4.08, "stable_charges": [1, 0, -1, -2], "transition_levels": [{"charges": "+1/0", "above_valence_band_eV": 2.92, "below_conduction_band_eV": 1.17}, {"charges": "0/-1", "above_valence_band_eV": 3.47, "below_conduction_band_eV": 0.61}, {"charges": "-1/-2", "above_valence_band_eV": 3.47, "below_conduction_band_eV": 0.61}], "capture_of_a_carrier": {"charge_before": 0, "captures": "hole", "zero_phonon_line_eV": 2.92, "relaxation_energy_eV": 1.1, "mean_phonon_energy_meV": 83, "huang_rhys_factor": 13.2, "classical_barrier_to_nonradiative_capture_eV": 0.76, "emission_peak_if_radiative_eV": 1.82, "emission_width_at_300_K_eV": 0.74}}}, "DD-RSH-CAM": {"method": {"name": "DD-RSH-CAM supercell at one k-point, with the atoms relaxed from where r²SCAN left them after a search in PBEsol, and also from where the other hybrid did, and corrected for its size, with r²SCAN's changes of energy in a larger supercell of 168 atoms", "program": "Our DFT code, after the semilocal runs in VASP 6.6.1, with our own scripts for the search, the relaxations and the size correction", "known_error": "As it's run here, against 31 measured levels of 4d and 5d metals on a site (21 in Si or Ge), this method was 0.17 eV off on average, or 13% of the gap (32% at worst), and mostly too high, where guessing mid-gap is 25% off. Any that it didn't find in the gap (6) count as at its edge. That passed our mark. It gave no value for 2 more. The tests of the method as it's run here weren't blind: the calculation, and our rules for which values count, were refined after results on those cases had been seen, though nothing was fitted to them."}, "values": {"host_band_gap_eV": 4.82, "stable_charges": [1, 0, -1, -2, -3], "transition_levels": [{"charges": "+1/0", "above_valence_band_eV": 3.24, "below_conduction_band_eV": 1.57}, {"charges": "0/-1", "above_valence_band_eV": 3.81, "below_conduction_band_eV": 1.01}, {"charges": "-1/-2", "above_valence_band_eV": 3.81, "below_conduction_band_eV": 1.0}, {"charges": "-2/-3", "above_valence_band_eV": 4.56, "below_conduction_band_eV": 0.25}], "capture_of_a_carrier": {"charge_before": 0, "captures": "hole", "zero_phonon_line_eV": 3.24, "relaxation_energy_eV": 1.22, "mean_phonon_energy_meV": 84, "huang_rhys_factor": 14.7, "classical_barrier_to_nonradiative_capture_eV": 0.83, "emission_peak_if_radiative_eV": 2.02, "emission_width_at_300_K_eV": 0.78}}}}, "formation_energy_from_the_elements_in_mid_gap": {"about": "The guest comes from its element at 0 K, and any atom that it replaces returns to its own, so no compound limits their chemical potentials. The Fermi level is in the middle of HSE06's gap, and each method has its own lowest charge there. The elements have r²SCAN's structures and magnetic orders in each method, but for weak moments and moves worth under 0.05 eV, and any change that r²SCAN found in a larger supercell is added in each. Unless it's noted otherwise, the r²SCAN and rev-vdW-DF2 values are VASP's, shifted by our DFT code's difference from it on single points in r²SCAN. The HSE06 value comes from the same code and supercells as its levels, with no dispersion forces. The rev-vdW-DF2 value comes from single points in VASP on r²SCAN's structures and spins, at each charge within 0.5 eV of the lowest in r²SCAN. HSE06's and rev-vdW-DF2's formation energies haven't been checked against measurements. HSE06's value rests on elemental Mo and Nb, and a hybrid is poorly suited to a metal with partly filled d bands. The shift of VASP's values is 0.70 eV upwards.", "r²SCAN": {"program": "VASP, shifted towards our DFT code", "charge": 1, "energy_eV": 2.07}, "HSE06": {"program": "our DFT code", "charge": 1, "energy_eV": 2.36, "by_charge_with_fermi_level_at_valence_band_top_eV": {"+1": 0.32, "0": 3.23, "−1": 6.7, "−2": 10.17}}, "rev-vdW-DF2": {"program": "VASP, shifted towards our DFT code", "charge": 1, "energy_eV": 1.95}, "agreement": {"on_the_sign": "they agree", "spread_eV": 0.41, "spread_as_percent_of_the_mean_size": 19}}, "explaining_quantities": {"about": "These are for the first supercell, and the charges that came out stable, except those whose energy is only an estimate. Each functional relaxes from the last one's structure, and stops once it's predicted to gain under 8 meV more (16 in r²SCAN, after its first step), so distances may be a few hundredths of an Å off its own minimum, or still the last one's. One k-point can split bonds that should be equal, by as much as 6% for a soft centre in a narrow gap, and so a splitting of that size doesn't show a real distortion. A guest's move off its site may be false too. Orbitals are Kohn–Sham ones at the supercell's one k-point, which misses the band edges, and count from that functional's own valence-band top with no correction for the cell's charge, so they aren't transition levels. The nearest atoms needn't all be bonded.", "host_band_edges_on_r²SCAN's_structure_with_the_mean_potentials_aligned": {"r²SCAN": {"valence_band_top_eV": 0.0, "conduction_band_bottom_eV": 3.01}, "HSE06": {"valence_band_top_eV": -0.7, "conduction_band_bottom_eV": 3.36}}, "host_static_permittivity_in_r²SCAN_principal_values": [17.1, 30.3, 58.0], "r²SCAN": {"moments_and_shares": "within VASP's atomic spheres", "nearest_atoms_of_the_replaced_atom_Å": {"O": [1.82, 1.93, 1.96, 2.06, 2.13, 2.23]}, "by_charge": {"+1": {"no_atom_moved_in_this_functional": true, "nearest_atoms_Å": {"O": [1.73, 1.83, 1.85, 2.0, 2.07, 2.17]}, "guest_off_its_site_Å": 0.03, "largest_move_of_a_host_atom_Å": 0.13, "the_cell's_moment_μB": 0, "highest_filled_orbital": {"eV": -0.12, "percent_on_the_guest": 0}, "lowest_empty_orbital": {"eV": 2.73, "percent_on_the_guest": 44}}, "0": {"nearest_atoms_Å": {"O": [1.72, 1.91, 1.98, 2.0, 2.07, 2.16]}, "guest_off_its_site_Å": 0.06, "largest_move_of_a_host_atom_Å": 0.11, "the_cell's_moment_μB": 1, "moment_on_the_guest_μB": 0.71, "highest_filled_orbital": {"eV": 2.18, "percent_on_the_guest": 58}, "lowest_empty_orbital": {"eV": 2.96, "percent_on_the_guest": 35}}, "-1": {"nearest_atoms_Å": {"O": [1.8, 1.92, 1.98, 2.01, 2.07, 2.17]}, "guest_off_its_site_Å": 0.09, "largest_move_of_a_host_atom_Å": 0.08, "the_cell's_moment_μB": 2, "moment_on_the_guest_μB": 1.22, "highest_filled_orbital": {"eV": 2.65, "percent_on_the_guest": 47}, "lowest_empty_orbital": {"eV": 3.0, "percent_on_the_guest": 29}}, "-2": {"nearest_atoms_Å": {"O": [1.93, 1.98, 1.99, 2.06, 2.08, 2.15]}, "guest_off_its_site_Å": 0.14, "largest_move_of_a_host_atom_Å": 0.16, "the_cell's_moment_μB": 3, "moment_on_the_guest_μB": 1.94, "highest_filled_orbital": {"eV": 2.57, "percent_on_the_guest": 54}, "lowest_empty_orbital": {"eV": 3.09, "percent_on_the_guest": 1}}}}, "HSE06": {"moments_and_shares": "Hirshfeld's and Voronoi's, in our DFT code", "nearest_atoms_of_the_replaced_atom_Å": {"O": [1.78, 1.91, 1.94, 2.07, 2.12]}, "by_charge": {"+1": {"nearest_atoms_Å": {"O": [1.71, 1.81, 1.83, 2.02, 2.09]}, "guest_off_its_site_Å": 0.03, "largest_move_of_a_host_atom_Å": 0.13, "the_cell's_moment_μB": 0, "highest_filled_orbital": {"eV": -0.14, "percent_on_the_guest": 0}, "lowest_empty_orbital": {"eV": 3.85, "percent_on_the_guest": 37}}, "0": {"nearest_atoms_Å": {"O": [1.7, 1.93, 2.0, 2.01, 2.1]}, "guest_off_its_site_Å": 0.06, "largest_move_of_a_host_atom_Å": 0.09, "the_cell's_moment_μB": 1, "moment_on_the_guest_μB": 0.77, "highest_filled_orbital": {"eV": 1.89, "percent_on_the_guest": 52}, "lowest_empty_orbital": {"eV": 4.09, "percent_on_the_guest": 32}}, "-1": {"nearest_atoms_Å": {"O": [1.82, 1.99, 2.0, 2.06, 2.1, 2.17]}, "guest_off_its_site_Å": 0.12, "largest_move_of_a_host_atom_Å": 0.08, "the_cell's_moment_μB": 2, "moment_on_the_guest_μB": 1.48, "highest_filled_orbital": {"eV": 2.51, "percent_on_the_guest": 52}, "lowest_empty_orbital": {"eV": 4.09, "percent_on_the_guest": 32}}, "-2": {"nearest_atoms_Å": {"O": [1.99, 2.03, 2.03, 2.11, 2.12, 2.15]}, "guest_off_its_site_Å": 0.17, "largest_move_of_a_host_atom_Å": 0.19, "the_cell's_moment_μB": 3, "moment_on_the_guest_μB": 2.23, "highest_filled_orbital": {"eV": 2.57, "percent_on_the_guest": 57}, "lowest_empty_orbital": {"eV": 4.25, "percent_on_the_guest": 0}}}}, "DD-RSH-CAM": {"moments_and_shares": "Hirshfeld's and Voronoi's, in our DFT code", "nearest_atoms_of_the_replaced_atom_Å": {"O": [1.77, 1.9, 1.94, 2.06, 2.12]}, "by_charge": {"+1": {"nearest_atoms_Å": {"O": [1.69, 1.8, 1.82, 2.01, 2.09]}, "guest_off_its_site_Å": 0.03, "largest_move_of_a_host_atom_Å": 0.15, "the_cell's_moment_μB": 0, "highest_filled_orbital": {"eV": -0.14, "percent_on_the_guest": 0}, "lowest_empty_orbital": {"eV": 4.64, "percent_on_the_guest": 35}}, "0": {"nearest_atoms_Å": {"O": [1.69, 1.93, 2.01, 2.01, 2.1]}, "guest_off_its_site_Å": 0.06, "largest_move_of_a_host_atom_Å": 0.09, "the_cell's_moment_μB": 1, "moment_on_the_guest_μB": 0.81, "highest_filled_orbital": {"eV": 1.71, "percent_on_the_guest": 52}, "lowest_empty_orbital": {"eV": 4.86, "percent_on_the_guest": 31}}, "-1": {"nearest_atoms_Å": {"O": [1.82, 2.0, 2.0, 2.08, 2.1, 2.16]}, "guest_off_its_site_Å": 0.12, "largest_move_of_a_host_atom_Å": 0.08, "the_cell's_moment_μB": 2, "moment_on_the_guest_μB": 1.55, "highest_filled_orbital": {"eV": 2.37, "percent_on_the_guest": 53}, "lowest_empty_orbital": {"eV": 4.86, "percent_on_the_guest": 31}}, "-2": {"nearest_atoms_Å": {"O": [1.99, 2.03, 2.04, 2.11, 2.14, 2.15]}, "guest_off_its_site_Å": 0.17, "largest_move_of_a_host_atom_Å": 0.18, "the_cell's_moment_μB": 3, "moment_on_the_guest_μB": 2.33, "highest_filled_orbital": {"eV": 2.45, "percent_on_the_guest": 58}, "lowest_empty_orbital": {"eV": 5.01, "percent_on_the_guest": 0}}, "-3": {"nearest_atoms_Å": {"O": [2.01, 2.03, 2.06, 2.09, 2.13, 2.14]}, "guest_off_its_site_Å": 0.23, "largest_move_of_a_host_atom_Å": 0.23, "the_cell's_moment_μB": 2, "moment_on_the_guest_μB": 2.26, "highest_filled_orbital": {"eV": 3.18, "percent_on_the_guest": 3}, "lowest_empty_orbital": {"eV": 5.05, "percent_on_the_guest": 0}}}}}, "structure": {"host": {"relaxed_in": "r²SCAN", "relaxed_by": "our DFT code", "cell": {"a": 12.795, "b": 4.893, "c": 5.577, "beta": 104.55}, "sites": [["Nb", "8f", 0.1403, 0.2423, 0.2512], ["O", "4e", 0, 0.1056, 0.25], ["O", "8f", 0.1099, 0.4453, 0.9734], ["O", "8f", 0.2055, 0.07, 0.6279]], "starting_structure": "a measured one from the Crystallography Open Database"}, "defect_in_r²SCAN": {"supercell_vectors_Å": [[6.397, -7.339, 0.03], [-7.823, -2.446, 5.362], [-4.971, -7.339, -5.421]], "the_16_nearest_atoms_from_the_guest_by_charge_Å": {"+1": [["O", -0.01, 0.94, -1.45], ["O", -1.7, -0.66, -0.02], ["O", 0.96, -1.47, -0.6], ["O", -0.68, 1.49, 1.15], ["O", 1.77, 0.88, 0.63], ["O", 0.3, -0.82, 1.99], ["O", -1.08, -1.64, -2.72], ["Nb", 2.12, 0.07, 2.69], ["O", -2.85, 1.53, -1.2], ["O", 2.83, -1.46, 1.52], ["O", 1.0, 3.32, -0.68], ["O", 2.48, 1.6, -2.04], ["Nb", -3.6, 0.0, -0.03], ["O", -0.73, -3.37, 1.15], ["Nb", -0.72, -2.36, 2.67], ["Nb", 0.7, -2.38, -2.75]], "0": [["O", 0.0, 0.9, -1.47], ["O", -1.76, -0.74, -0.02], ["O", 0.97, -1.58, -0.67], ["O", -0.74, 1.47, 1.13], ["O", 1.78, 0.85, 0.63], ["O", 0.28, -0.85, 1.97], ["O", -1.11, -1.67, -2.75], ["Nb", 2.1, 0.03, 2.68], ["O", -2.87, 1.48, -1.21], ["O", 0.98, 3.29, -0.68], ["O", 2.8, -1.5, 1.52], ["Nb", -3.56, -0.07, -0.04], ["O", 2.48, 1.58, -2.05], ["Nb", -0.73, -2.4, 2.65], ["O", -0.75, -3.41, 1.13], ["Nb", 0.67, -2.39, -2.71]], "-1": [["O", 0.01, 0.89, -1.56], ["O", -1.78, -0.72, -0.07], ["O", -0.74, 1.46, 1.1], ["O", 1.0, -1.59, -0.71], ["O", 1.8, 0.85, 0.6], ["O", 0.29, -0.88, 1.96], ["Nb", 2.09, 0.02, 2.65], ["O", -1.12, -1.68, -2.78], ["O", -2.89, 1.48, -1.24], ["O", 0.98, 3.29, -0.7], ["O", 2.81, -1.51, 1.49], ["Nb", -3.56, -0.09, -0.08], ["O", 2.5, 1.57, -2.09], ["Nb", -0.73, -2.42, 2.62], ["Nb", 2.79, 2.39, -0.04], ["Nb", 0.66, -2.39, -2.71]], "-2": [["O", -0.01, 0.97, -1.67], ["O", -1.83, -0.73, -0.16], ["O", -0.76, 1.51, 1.05], ["O", 1.02, -1.6, -0.82], ["O", 1.8, 0.89, 0.54], ["O", 0.28, -0.87, 1.95], ["Nb", 2.06, 0.05, 2.59], ["O", 2.79, -1.48, 1.42], ["O", -1.13, -1.66, -2.85], ["O", -2.9, 1.51, -1.31], ["O", 0.98, 3.32, -0.76], ["Nb", -3.56, -0.07, -0.17], ["Nb", -0.75, -2.41, 2.58], ["O", -0.79, -3.4, 1.05], ["Nb", 2.72, -2.45, -0.13], ["Nb", 0.61, 2.37, -2.74]]}}}, "notes": {"on all the methods": ["Charges from +1 to −3 were calculated, in a supercell of 70 atoms whose images lie 9.7 Å apart. There, at one mean-value k-point, away from Γ, VASP relaxed 57 defect structures with PBEsol, and then, with r²SCAN, the best at each charge that the defect held. A relaxation stops, often at its first step in the second functional, once it is predicted to gain under 4 meV more in the first or 8 meV in the second (16 after its first step), and that gain is counted. One that runs out of steps may have up to 50 meV left. The size correction (after Kumagai and Oba) uses a static permittivity of 17 to 58 by axis. Of the structures in PBEsol, 16 began from random distortions, at charges of +1, 0, −1 and −2. Where PBEsol left other forms near the best there, the lowest few were relaxed in r²SCAN too. That stage found no clearly lower state that is counted.", "Only the nearest neighbours are listed, so longer bonds may be left out.", "Every value leaves out spin–orbit coupling, which in r²SCAN hardly changes the host's gap.", "The host was relaxed with its symmetry kept. On a coarser k-mesh that both codes took, VASP's gap with the supercell's PAW files differs from our DFT code's in HSE06 by −0.085 eV (−2.1%), and in DD-RSH-CAM by −0.088 eV (−1.8%). The conduction-band bottom is set by our DFT code's gap, so depths below it from VASP's cells would change by as much against VASP's own.", "DD-RSH-CAM's share of exact exchange comes from the electronic permittivity in r²SCAN, and wasn't made self-consistent. Fitted to the screening in the random-phase approximation on r²SCAN's bands, its inverse range is 1.41 Å⁻¹.", "The search can still miss a lower structure. In 91 settled defects of a random sample, twelve further random starting structures at each charge that they held lowered the least energy at some Fermi level by over 0.1 eV in 11, in r²SCAN's first supercell. The median of those falls was 0.4 eV (17% of the gap), and the largest 1.9 eV. Counting unstable charges too, 27 of 424 states fell by over 0.1 eV. This record's values include no such further random structures.", "To scale any error here, 0.1 eV is 2.5% of this crystal's gap in HSE06. The tests and other runs of ours that the methods' notes cite mostly used earlier builds of the programs."], "on r²SCAN": ["At a charge of −3, HSE06's search found another spin lower, by up to 0.70 eV. That may not have been run or counted in r²SCAN, so its energy there may be too high, and a level wrong or missing.", "Aligned by the mean electrostatic potential, HSE06's valence-band top lies 0.70 eV below r²SCAN's, and its conduction-band bottom 0.35 eV above r²SCAN's, whose gap is 3.01 eV with the supercell's settings. Unless it is said below, a deep level stays put while those edges move, so its depth changes by that edge's shift.", "With r²SCAN, VASP also relaxed the states that are stable or nearly so in a larger supercell, of 168 atoms whose images lie 12.8 Å apart, and corrected them likewise. That changed their energies by +0.02 eV at +1, +0.01 eV at 0, +0.04 eV at −1 and +0.10 eV at −2. The results include those changes, while the structures and the relaxation that follows a capture are the first cell's. Any other charge takes the change of the nearest one that was repeated. Counting from the valence-band top, the first cell alone gave (+1/0) at 3.15 eV; (0/−1) at 3.53 eV; (−1/−2) at 3.54 eV.", "At a charge of +1, it has 5 O at 1.73 to 2.07 Å, where Nb had 5 O at 1.80 to 2.13 Å. At a charge of 0, with one unpaired electron and 66% of the atoms' spin on one Mo, it has 5 O at 1.72 to 2.07 Å, where Nb had 5 O at 1.80 to 2.13 Å. At a charge of −1, with two unpaired electrons and 59% of the atoms' spin on one Mo, it has 6 O at 1.80 to 2.17 Å, where Nb had 6 O at 1.80 to 2.22 Å. At a charge of −2, with three unpaired electrons and 62% of the atoms' spin on one Mo, it has 6 O at 1.93 to 2.15 Å, where Nb had 6 O at 1.80 to 2.22 Å.", "At a charge of 0 the defect can capture a hole from the valence-band top, which frees 3.14 eV. The atoms then move, by 1.6 amu^½ Å in mass-weighted distance, and give 0.77 eV to phonons, so the emission peaks at 2.37 eV. Of that relaxation, 0.30 eV is the correction for the cell's size, mostly for the ions' polarisation beyond it. The motion and its forces are only those within the cell. By the forces that set off that motion, the phonons' mean energy is 82 meV, and so the Huang–Rhys factor is 9.3. That makes the band 0.59 eV wide at half its height in the cold, and 0.62 eV at 300 K. The two states' parabolas cross 1.8 eV up, which is the classical barrier to capture without light. Any error in HSE06's gap passes into these energies. Stiff modes rule the phonons' mean energy, so the Huang–Rhys factor is a lower bound. This isn't the light of a transition within Mo's own d or f shells, which wasn't calculated. The hole is taken from its band's edge, though by this method it first traps itself in this crystal, by 0.42 eV, which would lower the zero-phonon line by as much. In our tests of an earlier version of this method in GaN, emission peaks were 0.15 to 0.9 eV too low, or 4 to 26% of its gap.", "Where Mo has a partly filled d or f shell, its levels are less sure, since r²SCAN misplaces such a shell.", "With the Fermi level at the valence-band top, the formation energy is 13.59 eV at a charge of −3. By these runs that charge is never stable, and in a larger cell the defect may not keep it.", "O₂ is taken as no richer than at 1000 K and 1 bar, and all else is at 0 K. With the Fermi level less than 2.51 eV above the valence-band top, or less than 0.17 eV below the conduction-band bottom, its energy is below zero, so it would form until it had pushed the Fermi level back.", "The charge −1 is stable by only 0.02 eV, which is within this method's error, so it may not be stable at all. In such a compound of Nb, HSE06's gap may be too wide as well as too narrow, and the levels' depths err with it. The edges' error also passes into the formation energies of charged states, and of those with a shallow or localised carrier.", "The chemical potentials rest on energies at 0 K in r²SCAN, by our DFT code, of the elements, the host and any competing phases, each relaxed within its symmetry and searched for lower magnetic states in small cells. Those phases were picked from lists of known and predicted crystals by earlier calculations and learned potentials' estimates, so one may have been missed. Unmeasured cells that seem to be only the host with a little of the guest weren't counted.", "The potentials depend on a compound of which our lists have no measured structure. If it isn't really so stable, the defect would usually cost less."], "on HSE06": ["Our DFT code then relaxed the perfect cell and six of the defect's structures in HSE06, on the same lattice. The perfect cell's atoms moved by up to 0.11 Å, which gained 1.05 eV, and the defect's structures were given the same moves beforehand. The valence-band top and the gap of 4.08 eV are HSE06's by our DFT code for the crystal's own cell, whose atoms were relaxed likewise, but on a k-mesh and with its symmetry kept. That widened the gap by 0.02 eV.", "At each structure's end our DFT code searched for a lower electronic state, with the net spin free. The atoms were held in that search, so it can miss a state that is lower only once they have moved. At a charge of −3 the state that counts is that search's, with two unpaired electrons, and lies 0.70 eV below the state with no net spin from which the search began, which is part of its gain on relaxing.", "With r²SCAN, VASP also relaxed the states that are stable or nearly so in a larger supercell, of 168 atoms whose images lie 12.8 Å apart, and corrected them likewise. That changed their energies by +0.02 eV at +1, +0.01 eV at 0, +0.04 eV at −1 and +0.10 eV at −2. HSE06 wasn't run in that cell, and its energies at those charges are given the same changes. Any other charge takes the change of the nearest one that was repeated.", "As the Fermi level rises through the gap, the defect's charge goes from +1 to 0, then −1, then −2. (+1/0) lies 2.92 eV above the valence-band top and 1.17 eV below the conduction-band bottom. (0/−1) lies 3.47 eV above the valence-band top and 0.61 eV below the conduction-band bottom. (−1/−2) lies 3.47 eV above the valence-band top and 0.61 eV below the conduction-band bottom.", "Counting from the valence-band top, the study from r²SCAN's energies, in HSE06's gap of 4.06 eV on r²SCAN's structure, has (+1/0) at 3.14 eV; (0/−1) at 3.56 eV; (−1/−2) at 3.60 eV.", "At a charge of +1, it has 5 O at 1.71 to 2.09 Å, where Nb had 5 O at 1.76 to 2.13 Å. At a charge of 0, with one unpaired electron and 70% of the atoms' spin on one Mo, it has 5 O at 1.70 to 2.10 Å, where Nb had 5 O at 1.76 to 2.13 Å. At a charge of −1, with two unpaired electrons and 74% of the atoms' spin on one Mo, it has 6 O at 1.82 to 2.17 Å, where Nb had 6 O at 1.76 to 2.22 Å. At a charge of −2, with three unpaired electrons and 74% of the atoms' spin on one Mo, it has 6 O at 1.99 to 2.15 Å, where Nb had 6 O at 1.76 to 2.22 Å.", "The defect's own relaxation in HSE06 gained 0.04 eV at +1, 0.09 eV at 0, 0.26 eV at −1, 0.25 eV at −2 and 1.59 eV at −3.", "At a charge of 0 the defect can capture a hole from the valence-band top, which frees 2.92 eV. The atoms then move, by 2.0 amu^½ Å in mass-weighted distance, and give 1.10 eV to phonons, so the emission peaks at 1.82 eV. Of that relaxation, 0.33 eV is the correction for the cell's size, mostly for the ions' polarisation beyond it. The motion and its forces are only those within the cell. By the forces that set off that motion, the phonons' mean energy is 83 meV, and so the Huang–Rhys factor is 13. That makes the band 0.71 eV wide at half its height in the cold, and 0.74 eV at 300 K. The two states' parabolas cross 0.76 eV up, which is the classical barrier to capture without light. Any error in HSE06's gap passes into these energies. Stiff modes rule the phonons' mean energy, so the Huang–Rhys factor is a lower bound. This isn't the light of a transition within Mo's own d or f shells, which wasn't calculated. This hybrid's light, as it's calculated here, wasn't checked against measurement.", "Where Mo has a partly filled d or f shell, its levels are less sure, since its starting structures and spins come from semilocal functionals, and a hybrid too can misplace such a shell.", "These further numbers aren't settled. Another state at a charge of −3 isn't counted, since some of the charge is in a band. If it is counted, then by HSE06's own states, at +1, 0, −1, −2 and −3, (−2/−3) lies 0.01 eV below the conduction-band bottom. The energy of so spread an electron depends on the cell. At its one k-point, the perfect crystal's lowest empty level lies 0.18 eV above the conduction-band bottom, and the electron gains up to 0.15 eV by exchange with itself.", "The charge −1 is stable by only 0.01 eV, which is within this method's error, so it may not be stable at all. In such a compound of Nb, HSE06's gap may be too wide as well as too narrow, and the levels' depths err with it."], "on DD-RSH-CAM": ["Our DFT code then relaxed the perfect cell and seven of the defect's structures in DD-RSH-CAM, on the same lattice. The perfect cell's atoms moved by up to 0.15 Å, which gained 1.88 eV, and the defect's structures were given the same moves beforehand. The valence-band top and the gap of 4.82 eV are DD-RSH-CAM's by our DFT code for the crystal's own cell, whose atoms were relaxed likewise, but on a k-mesh and with its symmetry kept. That hardly changed the gap. DD-RSH-CAM's share of exact exchange falls from 100% at short range to 18% at long range, which is the inverse of the crystal's electronic permittivity, and is half way between at 0.3 Å. Where a band edge is made of d levels whose shell isn't full, DD-RSH-CAM's gap can be far too wide: by 1 to 3 eV in the monoxides from MnO to NiO (Liu et al., 2020, J. Phys.: Condens. Matter 32, 015502). In our tests it is 0.7 eV too wide in TiO₂, whose shell is empty, and in LiCoO₂, whose cobalt has no moment, it is 6.5 eV where HSE06 gives 4.2.", "At each structure's end our DFT code searched for a lower electronic state, with the net spin free. The atoms were held in that search, so it can miss a state that is lower only once they have moved. For the states that count it found none more than 0.03 eV lower.", "At a charge of −3 the defect was also relaxed from the structure and spin that it has in HSE06, which gave the state that counts, whose gain on relaxing is from there.", "With r²SCAN, VASP also relaxed the states that are stable or nearly so in a larger supercell, of 168 atoms whose images lie 12.8 Å apart, and corrected them likewise. That changed their energies by +0.02 eV at +1, +0.01 eV at 0, +0.04 eV at −1 and +0.10 eV at −2. DD-RSH-CAM wasn't run in that cell, and its energies at those charges are given the same changes. Any other charge takes the change of the nearest one that was repeated.", "As the Fermi level rises through the gap, the defect's charge goes from +1 to 0, then −1, then −2, then −3. (+1/0) lies 3.24 eV above the valence-band top and 1.57 eV below the conduction-band bottom. (0/−1) lies 3.81 eV above the valence-band top and 1.01 eV below the conduction-band bottom. (−1/−2) lies 3.81 eV above the valence-band top and 1.00 eV below the conduction-band bottom. (−2/−3) lies 4.56 eV above the valence-band top and 0.25 eV below the conduction-band bottom.", "Counting from the valence-band top, the study from r²SCAN's energies, in HSE06's gap of 4.1 eV, has (+1/0) at 3.14 eV; (0/−1) at 3.56 eV; (−1/−2) at 3.60 eV. That puts (+1/0) 0.92 eV, (0/−1) 0.50 eV and (−1/−2) 0.46 eV below HSE06's conduction-band bottom.", "At a charge of +1, it has 5 O at 1.69 to 2.09 Å, where Nb had 5 O at 1.75 to 2.12 Å. At a charge of 0, with one unpaired electron and 71% of the atoms' spin on one Mo, it has 5 O at 1.69 to 2.10 Å, where Nb had 5 O at 1.75 to 2.12 Å. At a charge of −1, with two unpaired electrons and 78% of the atoms' spin on one Mo, it has 6 O at 1.82 to 2.16 Å, where Nb had 6 O at 1.75 to 2.21 Å. At a charge of −2, with three unpaired electrons and 78% of the atoms' spin on one Mo, it has 6 O at 1.99 to 2.15 Å, where Nb had 6 O at 1.75 to 2.21 Å. At a charge of −3, with two unpaired electrons and 64% of the atoms' spin on one Mo, it has 6 O at 2.01 to 2.14 Å, where Nb had 6 O at 1.75 to 2.21 Å.", "The defect's own relaxation in DD-RSH-CAM gained 0.04 eV at +1, 0.10 eV at 0, 0.36 eV at −1, 0.41 eV at −2 and 0.05 eV at −3.", "At a charge of 0 the defect can capture a hole from the valence-band top, which frees 3.24 eV. The atoms then move, by 2.0 amu^½ Å in mass-weighted distance, and give 1.22 eV to phonons, so the emission peaks at 2.02 eV. Of that relaxation, 0.35 eV is the correction for the cell's size, mostly for the ions' polarisation beyond it. The motion and its forces are only those within the cell. By the forces that set off that motion, the phonons' mean energy is 84 meV, and so the Huang–Rhys factor is 15. That makes the band 0.75 eV wide at half its height in the cold, and 0.78 eV at 300 K. The two states' parabolas cross 0.83 eV up, which is the classical barrier to capture without light. Any error in DD-RSH-CAM's gap passes into these energies. Stiff modes rule the phonons' mean energy, so the Huang–Rhys factor is a lower bound. This isn't the light of a transition within Mo's own d or f shells, which wasn't calculated. This hybrid's light, as it's calculated here, wasn't checked against measurement.", "Where Mo has a partly filled d or f shell, its levels are less sure, since its starting structures and spins come from semilocal functionals, and a hybrid too can misplace such a shell. That near the conduction-band bottom, and at so high a charge, (−2/−3) may not lie in the gap at all, given the error of the correction for the cell's size.", "The charge −1 is stable by only 0.01 eV, which is within this method's error, so it may not be stable at all."]}, "run_times": ["HSE06 single point, with a search for lower states, in our DFT code, 2 runs (70 atoms): 275 to 276 s each on 8 vCPUs (AMD EPYC, Intel Xeon).", "HSE06 relaxation, with a search for lower states, in our DFT code, 8 runs (70 atoms): 216 to 4,209 s each on 8 vCPUs (AMD EPYC, Intel Xeon).", "HSE06 band edges of the host in our DFT code (14 atoms): 23 s on 16 vCPUs (AMD EPYC).", "HSE06 relaxation of the host's own cell in our DFT code (14 atoms): 71 s on 8 vCPUs (AMD EPYC).", "HSE06 band edges of the host in our DFT code (14 atoms): 105 s on 8 vCPUs (Intel Xeon).", "DD-RSH-CAM single point, with a search for lower states, in our DFT code, 2 runs (70 atoms): 287 to 458 s each on 8 vCPUs (AMD EPYC, Intel Xeon).", "DD-RSH-CAM relaxation, with a search for lower states, in our DFT code, 8 runs (70 atoms): 336 to 4,736 s each on 8 vCPUs (AMD EPYC, Intel Xeon).", "DD-RSH-CAM band edges of the host in our DFT code (14 atoms): 26 s on 16 vCPUs (AMD EPYC).", "DD-RSH-CAM relaxation of the host's own cell in our DFT code (14 atoms): 243 s on 8 vCPUs (Intel Xeon).", "DD-RSH-CAM band edges of the host in our DFT code (14 atoms): 176 s on 8 vCPUs (Intel Xeon).", "HSE06 single point of a reference in our DFT code, 2 runs (1 atoms): 20 to 21 s each on 8 vCPUs (AMD EPYC).", "r²SCAN single point, with a search for lower states, in our DFT code, 5 runs (70 atoms): 37 to 187 s each on 8 vCPUs (AMD EPYC, Intel Xeon).", "r²SCAN single point of a reference in our DFT code, 2 runs (1 atoms): 4 to 5 s each on 8 vCPUs (AMD EPYC).", "G₀W₀ of the host in our DFT code (14 atoms): 17 s on 16 vCPUs (AMD EPYC).", "G₀W₀ of a doped supercell in our DFT code (70 atoms): 264 s on 16 vCPUs (Intel Xeon)."]}